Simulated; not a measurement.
{"formula": "(NH4)2CrCl6", "space_group": "Fm-3m", "property": "refractive index and optical absorption", "method": {"name": "r²SCAN+U+rVV10 by independent particles, moved to HSE06's gap, without excitons, local fields, phonons or spin–orbit coupling", "program": "dft", "known_error": "Our tests don't cover a spectrum that fails its checks."}, "notes": ["HSE06 can hold up moments and open a false gap in a compound that is really a metal, as many with one d electron or a mixed valence are.", "The remaining notes are on the crystal's structure and ground state.", "In our tests on five chlorides and bromides, the gap in r²SCAN with a U was up to 1.5 eV too narrow.", "r²SCAN+U+rVV10 can choose the wrong magnetic order, or give one to a crystal that really has none."], "caution": "Some of these results are doubtful; see the notes after them.", "values": {"refractive_index_at_589_nm": null, "onset_of_direct_absorption_at_1_per_μm_eV": null}, "structure": {"cell": {"a": 9.66}, "sites": [["N", "8c", 0.25, 0.25, 0.25], ["H", "32f", 0.3112, 0.3112, 0.3112], ["Cr", "4a", 0, 0, 0], ["Cl", "24e", 0.2379, 0, 0]], "relaxed_in": "r²SCAN+U+rVV10 (U = 1 eV on Cr)", "starting_structure": "a calculated one, made by putting other elements into a structure from the Materials Project or the Crystallography Open Database and relaxing it with the learned potential PET-OMat"}, "ground_state": {"method": "r²SCAN+U+rVV10", "program": "dft", "energy_above_hull_meV_per_atom": 31, "magnetic_order": "ferromagnetic", "kind_of_order_is_decided_in_this_method": false}, "notes_on_the_results": {"notes": ["The unshifted direct gap is under 0.15 eV. The dipoles grow as one over that gap, and a shift doesn't shrink them, so the absorption near the edge can be far too high. So none of the figures in these notes is given as a value.", "Optical spectrum by independent particles, in the DFT code with r²SCAN+U+rVV10, without excitons, local fields, phonons or spin–orbit coupling. Every transition is moved up by 1.18 eV, which makes the least direct gap 1.25 eV, as in HSE06. That is also its band gap, to within 0.02 eV.", "The transition across r²SCAN+U+rVV10's least direct gap, at Γ, is forbidden or nearly so: its Kane energy 2|p|²/m is under 0.01 eV. No transition at that point up to 3.0 eV higher has a mean Kane energy of 1 eV.", "Averaged over polarisations, absorption reaches 1 per μm (10⁴ cm⁻¹) at 1.51 eV, which is 0.27 eV above the band gap of 1.24 eV, and 10 per μm at 1.68 eV. At 589 nm (2.10 eV) it is 19 per μm.", "The polarisations' onsets lie close together: their spread, from where one reaches 1 per μm to where all do, is 0.05 eV.", "Up to 8 eV, the mean ε₂, smoothed by 0.1 eV, has 5 peaks, of which the lowest in energy and the most prominent are 5.4 at 1.8 eV, 3.6 at 4.2 eV, 3.1 at 6.0 eV and 2.0 at 7.2 eV.", "With the ions held, the mean permittivity is 4.54 in the static limit, for a long-wave index of 2.13 and a birefringence of 0.020. At 589 nm the mean refractive index is 1.42, with a birefringence of 0.647. That photon's energy lies above the direct gap, so the index there is the real part of a complex one, and can change fast with the wavelength. The mean index doesn't rise from 656 nm to 486, where it is 1.85 and 1.62, so it has no Abbe number.", "Sunlight (AM1.5G) offers 38.2 mA/cm² above the band gap of 1.24 eV, of which a film 500 nm thick on a mirror, with no reflection at its front, absorbs 29.1. With only the radiative loss of a perfect absorber with that gap, the film's efficiency would be 25.1%.", "The shift exceeds the gap that it corrects, so the strength of the absorption near the edge is uncertain. In a magnet one shift for all transitions is crude, and those within an ion's own shell, which colour many such crystals, are missing. Its magnetic order, with its orbitals, has less symmetry than the given structure, and so adds to any difference between polarisations. Domains, or warmth, would average that part out.", "The order of its spins splits polarisations that the given structure makes alike, so the spread of the onsets is unsure, and the birefringence may owe something to that order.", "The remaining notes are on the crystal's structure and ground state.", "The magnetic order is undecided, since the lowest states are too close to rank with confidence.", "The Cr ions lie on a symmetry axis and, by a rough count from the net moment, may have their d level partly filled, and no run started from a Jahn–Teller distortion that alternates from ion to ion. So r²SCAN+U+rVV10 could have missed a gap that needs such a distortion, or an order of the orbitals or charges."]}, "run_times": {"this_property": ["HSE06 single point with band energies (17 atoms, 3×3×3 k-mesh, bands at 3 k-points, spin-polarised): 32 s on 16 vCPUs (Intel Xeon).", "r²SCAN+U+rVV10 single point with independent-particle optics (17 atoms, 8×8×8 k-mesh, 93 bands, k·p interpolation between the k-points, spin-polarised): 48 s on 16 vCPUs (Intel Xeon).", "r²SCAN+U+rVV10 single point with independent-particle optics (17 atoms, 8×8×8 k-mesh, 1 k-point for the optics, 25 empty bands, spin-polarised): 43 s on 16 vCPUs (Intel Xeon).", "Together these used 33 vCPU-minutes."]}}